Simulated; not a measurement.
{"material": "ScNiGa₂ on 6H-SiC(000-1)", "family": "contacts to silicon carbide", "design": {"semiconductor": "6H-SiC", "face": "(000-1)", "contact": "ScNiGa2"}, "name": "ScNiGa₂ on 6H-SiC(000-1)", "semiconductor": "6H-SiC", "semiconductor_face": "(000-1)", "contact": "ScNiGa2", "contact_structure": "relaxed from COD 1522446", "contact_space_group": "Cmcm", "spin": "none, so any magnetic order is left out", "terminating_element": null, "segregated_element": null, "method": "Periodic cells of alternating semiconductor and contact, each with two interfaces and its own orientation of the contact, which takes the strain. The learned potential PET-MAD chose each cell's endings and arrangement. Our DFT code then relaxed all but the semiconductor's middle in r²SCAN (PAW, 480 eV). A barrier joins r²SCAN's Fermi level to the bulk's HSE06 band edges through the electrostatic potential in that middle, with spin–orbit coupling in the valence edge. It is the named face's, and the interface energy is the mean of that face's and the opposite one's. The interface energy is against the bulk semiconductor and the strained contact, whose strain energy is the learned potential's, at the chemical potentials given, which are in the middle of any range that is left free, and against the pure element for any added atoms. That with no reservoir has each cell at the potentials that favour it least, of those that the two crystals allow. A relaxation has settled once its forces are under 0.12 eV/Å and the next step promises under 0.03 eV, or once they are under 0.35 eV/Å and two steps have gained under 0.03 eV.", "check_against_measurements": {"summary": "This method failed its comparison with measurements on such contacts. Against 8 published barriers of cleanly laid or reacted contacts on bare 6H-SiC, it was 0.39 eV off (root mean square), and 0.18 eV too high on average. Seven more, on oxygen-covered 3C-SiC, were 0.71 eV too low. Over all 15, the difference between two contacts was 0.51 eV off, which is worse than the 0.41 eV of predicting none, and had the right sign in only 12 of 23 pairs that differ by 0.2 eV or more. Most compounds, and interface energies, are unchecked. The calculated gaps are 0.11 to 0.14 eV under the measured ones in Hara's thesis (Kyoto University). So these values are this method's, and aren't known to be a real contact's.", "properties": {}}, "notes": ["with one cell, the barrier is that of the arrangement found, and another search could give a different one", "on this polar face the barrier is rough, as the potential's slope in the semiconductor's middle is followed in a straight line to the face", "every interface is clean and at 0 K; the search lets the outer 3 to 4 Å of each crystal mix, which for a reactive metal can take up most or all of the contact, as that may be only 11 Å thick", "the search is short and can miss the lowest arrangement, and the barriers have no image lowering or band bending", "the k-mesh is shifted to leave out the zone's centre, so states at a band's very edge aren't sampled; a negative barrier means that the Fermi level lies in the band, and its size is rough", "VASP supplied the band edges' small steps from the k-mesh to the true extrema, and the spin–orbit shift", "the search could add or remove outer atoms, so the element that meets the contact needn't be the one that usually ends this face"], "electron_barrier_eV": 1.99, "hole_barrier_eV": 0.92, "hse06_band_gap_eV": 2.91, "interface_energy_J_per_m2": 1.7, "interface_energy_with_no_reservoir_J_per_m2": 2.64, "values_are": "means over the cells", "cells_without_a_result": 0, "barrier_standard_error_eV": 0.27, "barrier_standard_error_is": "from the 0.27 eV by which such a contact's cells usually scatter", "chemical_potentials_against_the_elements_eV": {"Si": -0.36, "C": -0.36, "Sc": -0.93, "Ni": -0.93, "Ga": -0.46}, "cells": [{"contact_face": "(110)", "contact_strains_percent": [3.3, -4.0], "area_angstrom2": 32.8, "formula": "C32Ga12Ni7Sc8Si35", "electron_barrier_eV": 1.99, "hole_barrier_eV": 0.92, "interface_energy_J_per_m2": 1.7, "rough_electron_barrier_at_the_opposite_face_eV": 0.87, "k_mesh": [6, 4, 1], "largest_force_eV_per_angstrom": 0.088, "relaxation_settled": true, "thickest_mixed_layer_angstrom": 0.0, "contact_atoms": 27, "contact_atoms_over_3.6_angstrom_from_the_semiconductors": 17, "structure_from_the_learned_potential": {"lattice_angstrom": [[4.615, 2.664, 0.0], [-3.077, 5.329, 0.0], [2.295, 0.995, 34.686]], "species": ["Ni", "Ga", "Ga", "Ga", "Ga", "Ni", "Sc", "Sc", "Ni", "Si", "Si", "Si", "Si", "C", "C", "C", "C", "Si", "Si", "Si", "Si", "C", "C", "C", "C", "Si", "Si", "Si", "Si", "C", "C", "C", "C", "Si", "Si", "Si", "Si", "C", "C", "C", "C", "Si", "Si", "Si", "Si", "C", "C", "C", "C", "Si", "Si", "Si", "Si", "C", "C", "C", "C", "Si", "Si", "Si", "Si", "C", "C", "C", "C", "Si", "Si", "Si", "Si", "C", "C", "C", "C", "Si", "Si", "Si", "Sc", "Ni", "Sc", "Ga", "Ga", "Ga", "Ga", "Ni", "Sc", "Sc", "Ni", "Ga", "Ga", "Ga", "Ga", "Ni", "Sc", "Sc"], "cartesian_positions_angstrom": [[-0.074, 1.907, -15.488], [2.425, 5.515, -14.836], [1.109, 7.672, -14.759], [0.444, 3.722, -14.08], [1.399, 1.507, -13.381], [-1.612, 4.504, -12.997], [3.166, 3.779, -12.568], [0.858, 5.951, -12.479], [0.29, 3.316, -11.817], [-1.55, 4.462, -10.591], [3.015, 1.839, -10.366], [1.535, 4.436, -10.292], [0.045, 1.762, -10.281], [1.523, 6.249, -9.831], [-1.527, 6.184, -9.748], [3.089, 3.588, -9.736], [-0.035, 3.566, -9.734], [1.537, 6.23, -7.899], [-1.528, 6.201, -7.866], [-0.009, 3.556, -7.863], [3.078, 3.56, -7.839], [1.535, 2.66, -7.26], [0.013, 5.331, -7.254], [3.067, 5.34, -7.252], [1.539, 7.993, -7.252], [-1.542, 2.67, -5.348], [0.008, 5.331, -5.351], [0.002, -0.002, -5.349], [1.537, 2.662, -5.352], [1.539, 6.219, -4.719], [1.541, 0.886, -4.726], [3.076, 3.553, -4.728], [0.0, 3.553, -4.726], [1.538, 6.217, -2.831], [1.538, 0.888, -2.831], [3.077, 3.553, -2.831], [0.0, 3.553, -2.831], [0.0, 7.105, -2.204], [0.0, 1.776, -2.204], [1.538, 4.441, -2.204], [-1.538, 4.441, -2.204], [0.0, 7.105, -0.317], [0.0, 1.776, -0.317], [1.538, 4.441, -0.317], [-1.538, 4.441, -0.317], [-1.538, 2.664, 0.307], [0.0, 5.329, 0.307], [0.0, 0.0, 0.307], [1.538, 2.664, 0.307], [-1.538, 2.664, 2.2], [0.0, 5.329, 2.2], [0.0, 0.0, 2.2], [1.538, 2.664, 2.2], [0.0, 7.105, 2.831], [0.0, 1.776, 2.831], [1.538, 4.441, 2.831], [-1.538, 4.441, 2.831], [-0.007, 7.107, 4.721], [-0.003, 1.772, 4.731], [1.537, 4.431, 4.721], [-1.529, 4.445, 4.721], [1.544, 6.217, 5.311], [1.536, 0.889, 5.359], [3.071, 3.548, 5.365], [-0.0, 3.546, 5.36], [1.544, 6.218, 7.173], [3.04, 3.528, 7.275], [1.536, 0.915, 7.274], [0.024, 3.531, 7.274], [0.015, 5.334, 7.797], [3.065, 5.328, 7.846], [1.536, 7.98, 7.844], [1.53, 2.656, 7.947], [0.305, 5.505, 9.65], [2.786, 5.353, 9.719], [1.419, 7.727, 9.718], [1.494, 2.633, 10.233], [3.815, 3.973, 11.308], [-1.263, 4.593, 11.571], [0.433, 7.052, 12.375], [1.716, 4.824, 12.37], [-0.097, 3.1, 13.436], [1.115, 1.005, 13.463], [-2.308, 3.974, 14.002], [2.924, 3.459, 14.522], [0.166, 5.388, 15.031], [0.729, 2.213, 15.539], [-1.466, 3.044, 16.163], [-2.688, 5.203, 16.127], [2.59, 1.815, 17.085], [1.319, 3.99, 17.181], [-0.864, 4.845, 17.769], [-0.248, 1.591, 18.216], [1.554, 6.348, 18.804]]}, "structure_relaxed_in_r2scan": {"lattice_angstrom": [[4.615, 2.664, 0.0], [-3.077, 5.329, 0.0], [2.323, 0.96, 34.72]], "species": ["Ni", "Ga", "Ga", "Ga", "Ga", "Ni", "Sc", "Sc", "Ni", "Si", "Si", "Si", "Si", "C", "C", "C", "C", "Si", "Si", "Si", "Si", "C", "C", "C", "C", "Si", "Si", "Si", "Si", "C", "C", "C", "C", "Si", "Si", "Si", "Si", "C", "C", "C", "C", "Si", "Si", "Si", "Si", "C", "C", "C", "C", "Si", "Si", "Si", "Si", "C", "C", "C", "C", "Si", "Si", "Si", "Si", "C", "C", "C", "C", "Si", "Si", "Si", "Si", "C", "C", "C", "C", "Si", "Si", "Si", "Sc", "Ni", "Sc", "Ga", "Ga", "Ga", "Ga", "Ni", "Sc", "Sc", "Ni", "Ga", "Ga", "Ga", "Ga", "Ni", "Sc", "Sc"], "cartesian_positions_angstrom": [[-0.067, 1.886, -15.493], [2.422, 5.522, -14.845], [1.098, 7.662, -14.745], [0.375, 3.724, -14.089], [1.405, 1.52, -13.419], [-1.638, 4.521, -12.992], [3.19, 3.79, -12.61], [0.859, 5.953, -12.472], [0.308, 3.344, -11.804], [-1.555, 4.462, -10.599], [3.009, 1.84, -10.377], [1.544, 4.43, -10.288], [0.058, 1.753, -10.309], [1.522, 6.243, -9.826], [-1.523, 6.183, -9.742], [3.097, 3.582, -9.732], [-0.031, 3.559, -9.737], [1.536, 6.224, -7.902], [-1.527, 6.199, -7.871], [-0.007, 3.553, -7.869], [3.085, 3.56, -7.84], [1.54, 2.66, -7.257], [0.014, 5.328, -7.25], [3.072, 5.339, -7.248], [1.543, 7.99, -7.247], [-1.54, 2.67, -5.35], [0.007, 5.329, -5.354], [0.003, -0.003, -5.35], [1.539, 2.663, -5.355], [1.539, 6.217, -4.719], [1.541, 0.887, -4.726], [3.077, 3.553, -4.727], [0.001, 3.552, -4.725], [1.538, 6.217, -2.831], [1.538, 0.888, -2.831], [3.077, 3.553, -2.831], [0.0, 3.553, -2.831], [0.0, 7.105, -2.204], [0.0, 1.776, -2.204], [1.538, 4.441, -2.204], [-1.538, 4.441, -2.204], [0.0, 7.105, -0.317], [0.0, 1.776, -0.317], [1.538, 4.441, -0.317], [-1.538, 4.441, -0.317], [-1.538, 2.664, 0.307], [0.0, 5.329, 0.307], [0.0, 0.0, 0.307], [1.538, 2.664, 0.307], [-1.538, 2.664, 2.2], [0.0, 5.329, 2.2], [0.0, 0.0, 2.2], [1.538, 2.664, 2.2], [0.0, 7.105, 2.831], [0.0, 1.776, 2.831], [1.538, 4.441, 2.831], [-1.538, 4.441, 2.831], [-0.013, 7.107, 4.722], [-0.008, 1.772, 4.731], [1.534, 4.429, 4.722], [-1.532, 4.444, 4.723], [1.54, 6.218, 5.305], [1.529, 0.889, 5.355], [3.069, 3.548, 5.363], [-0.004, 3.544, 5.355], [1.534, 6.214, 7.165], [3.032, 3.526, 7.277], [1.529, 0.912, 7.267], [0.016, 3.532, 7.268], [0.005, 5.332, 7.783], [3.055, 5.331, 7.85], [1.53, 7.974, 7.848], [1.52, 2.654, 7.942], [0.272, 5.49, 9.622], [2.788, 5.369, 9.722], [1.425, 7.724, 9.72], [1.501, 2.64, 10.244], [3.815, 3.975, 11.309], [-1.255, 4.608, 11.573], [0.436, 7.059, 12.404], [1.727, 4.832, 12.395], [-0.053, 3.113, 13.402], [1.152, 1.027, 13.465], [-2.27, 3.994, 13.995], [2.965, 3.48, 14.529], [0.21, 5.388, 15.064], [0.753, 2.246, 15.534], [-1.448, 3.06, 16.168], [-2.651, 5.222, 16.135], [2.614, 1.834, 17.068], [1.349, 3.993, 17.224], [-0.851, 4.86, 17.8], [-0.225, 1.594, 18.239], [1.544, 6.376, 18.831]]}}], "notes_on_the_results": {"notes": ["the search could add or remove atoms at the chemical potentials given, as if from a reservoir, and the interface energy includes what that gained; had the two crystals been their only source, with pure elements left over, the same cells would give 2.64 J/m², or less if those elements reacted in turn"]}, "run_times": ["structure search with the learned potential PET-MAD (94 atoms): 414 s on 16 vCPUs (AMD EPYC).", "r²SCAN relaxation in our DFT code (94 atoms): 66 s on 16 vCPUs (Intel Xeon).", "r²SCAN single point in our DFT code (94 atoms): 280 s on 16 vCPUs (Intel Xeon)."]}